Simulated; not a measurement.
{"formula": "ScSi", "space_group": "Cmcm", "property": "a calculation that gave no result", "of": {"calculation": "a search for hops in a learned potential", "settings": {"ion": "Sc", "by": "interstitial"}}, "method": {"name": "a search for hops in a learned potential, for the crystal as relaxed in r²SCAN", "program": "UPET 0.3.1, and the DFT code"}, "structure": {"cell": {"a": 3.992, "b": 9.892, "c": 3.663}, "sites": [["Sc", "4c", 0, 0.139, 0.25], ["Si", "4c", 0, 0.4193, 0.25]], "relaxed_in": "r²SCAN", "starting_structure": "a calculated one from the Materials Project"}, "ground_state": {"method": "r²SCAN", "program": "dft", "energy_above_hull_meV_per_atom": 0, "magnetic_order": "none"}, "notes_on_the_results": {"notes": ["No barrier is given for interstitial Sc, since the search in the learned potential failed to reach the saddle of a hop that may decide the barrier, and a second search, in PET-OMat, gave no sound path either. So DFT had no sound path to calculate. The search ran in the learned potential PET-MAD, in a supercell of 48 atoms that repeats every 9.9 Å, with the crystal's lattice held. The interstitial and its saddles were then relaxed again in a cell of 288 atoms (17.7 Å), whose energies are given. The interstitial is at (0.00, 0.24, 0.75), with 4 Sc at 2.44 to 2.55 Å and 4 Si at 2.57 to 2.62 Å. Energies are counted from the interstitial's lowest form. The lowest hops are one in which 2 atoms move together, by 2.35 and 2.34 Å, with its saddle at 0.89 eV; one in which 2 atoms move together, by 2.34 and 2.07 Å, at 0.95 eV (1.22 in the smaller cell); one in which 2 atoms move together, by 2.07 and 2.07 Å, at 0.96 eV; one of 2.71 Å, at 1.43 eV in the smaller cell; one of 5.51 Å along ⟨011⟩, at 1.57 eV. A saddle that is given only for the smaller cell couldn't be followed into the larger. Of 21 candidate hops, 14 were followed to a saddle, and 9 of those proved to be several hops in a row. As the potential relaxes them, without DFT, the hops that it followed to a saddle cross the crystal along a at 0.89 eV, which is at best an upper limit. That figure doesn't count as a value. Halfway along, and roughly relaxed by the potential in the smaller cell, one hop whose saddle wasn't reached lies at 0.12 eV. The search broke down there, so that is no result. Its band had its highest image at 5.65 eV when given up, which is no result either. The search was then repeated with PET-OMat as the potential. As the potential relaxes them, without DFT, the hops that it followed to a saddle cross the crystal along c at 0.33 eV, which fails a check and may be far off. That figure doesn't count as a value. Halfway along, and roughly relaxed by the potential in the smaller cell, one hop whose saddle wasn't reached lies at 0.00 eV. The search broke down there, so that is no result. Its band had its highest image at 10.05 eV when given up, which is no result either. Every barrier, place, length and energy here, but the perfect crystal's, comes from structures that the learned potential relaxed and DFT didn't. Fixed settings of the search for hops, unless a run says otherwise: BFGS relaxes the defect's forms to 0.015 eV/Å or for 150 steps, whichever comes first. A band starts with 5 to 9 images between its ends, and has springs of 1 eV/Å² and the improved tangent. FIRE moves it to 0.3 eV/Å or for 25 steps, and then, with its top image climbing and looser limits for the others, to 0.04 eV/Å or for 80 steps. A band that passes a resting place is split there. A top image that hasn't settled is then moved on its own, by BFGS. A hop is given up if its ends relax to other places, if over 0.12 eV/Å is left on its top image, or if an atom jumps over 2.2 Å between images. In a larger cell BFGS relaxes each form and saddle to 0.01 eV/Å or for 110 steps, with a saddle kept from moving along its band. Any band still running 120 minutes into the search is stopped, and so is any relaxation at 180 minutes. Within one search, any second potential only recalculates the energies, with no atom moved, and its figures aren't given here."]}, "run_times": {"this_calculation": ["The learned potential PET-MAD, relaxations and nudged elastic bands for an interstitial's hops (49 atoms, at least 14 paths, minima and saddles relaxed again with 289 atoms): 98 min on 16 vCPUs (AMD EPYC).", "The learned potential PET-OMat, relaxations and nudged elastic bands for an interstitial's hops (49 atoms, at least 12 paths, minima and saddles relaxed again with 289 atoms): 34 min on 16 vCPUs (AMD EPYC).", "Together these used 35 vCPU-hours."]}}